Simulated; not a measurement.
{"formula": "MnInSn2Se5", "space_group": "Cmc2_1", "property": "plasma frequency and Fermi velocity", "method": {"name": "r²SCAN+rVV10", "program": "The DFT code and BoltzTraP2 26.3.1", "known_error": "In our tests on 28 metals, its plasma frequencies missed the measured ones by 13% in the median and were mostly too high, most of all in the magnets Fe and FeSn, at 1.7 and 2.6 times the measured."}, "notes": ["BoltzTraP2 interpolated the bands from 234 irreducible k-points. The sums over the Fermi surface are at 300 K, without spin–orbit coupling. The plasma frequency is Drude's, unscreened. All electrons are taken to have one mean free path λ, which isn't calculated. Correlations that make electrons heavier are left out.", "These are the figures of the magnetic order that is given, and can change much with that order.", "The remaining notes are on the crystal's structure and ground state.", "Without a U, r²SCAN+rVV10 can turn an insulating sulfide or selenide with moments into a metal, as r²SCAN did GaV₄S₈ in our tests, though most such metals had no gap in HSE06 either.", "r²SCAN+rVV10 can give a metal moments that are too large, or that the real one lacks, and can choose the wrong order."], "caution": "Some of these results are doubtful; see the notes after them.", "values": {"plasma_frequency_eV": 1.01, "rms_fermi_velocity_1e5_m_per_s": 2.68, "resistivity_times_mean_free_path_1e-16_ohm_m2": 137, "lowest_plasma_frequency_eV": 0.36, "highest_plasma_frequency_eV": 1.3, "resistivity_times_mean_free_path_along_best_axis_1e-16_ohm_m2": 83.9, "resistivity_times_mean_free_path_along_worst_axis_1e-16_ohm_m2": 837, "spin_polarisation_of_current_percent": 97}, "structure": {"cell": {"a": 3.887, "b": 19.198, "c": 12.752}, "sites": [["Mn", "4a", 0, 0.2254, 0], ["In", "4a", 0, 0.4279, 0.4377], ["Sn", "4a", 0, 0.0987, 0.2608], ["Sn", "4a", 0, 0.1367, 0.6375], ["Se", "4a", 0, 0.0354, 0.0564], ["Se", "4a", 0, 0.2846, 0.6318], ["Se", "4a", 0, 0.3002, 0.3717], ["Se", "4a", 0, 0.3592, 0.9887], ["Se", "4a", 0, 0.4966, 0.2643]], "relaxed_in": "r²SCAN+rVV10", "starting_structure": "a calculated one from the Alexandria database"}, "ground_state": {"method": "r²SCAN+rVV10", "program": "dft", "energy_above_hull_meV_per_atom": 69, "magnetic_order": "ferromagnetic"}, "notes_on_the_results": {"notes": ["The plasma frequency is 1.30 eV along a, 1.09 along c and 0.36 along b, with a root mean square of 1.01.", "The resistivity times λ is 83.9 × 10⁻¹⁶ Ω m² along a, 113 along c and 837 along b, with a harmonic mean of 137.", "The mean plasma frequency is 1.00 eV for the majority spin and 0.13 eV for the minority spin, which add in squares. In these sums the two spins have 0.13 and 0.01 states per eV and atom, with root-mean-square velocities of 2.73 and 1.50 × 10⁵ m/s. With one relaxation time, the current's spin polarisation is 97%, in favour of the majority spin.", "In this method it has few carriers, whose number rests on a slight overlap of the bands, so these figures are only rough."]}, "run_times": {"this_property": ["r²SCAN+rVV10 single point with band energies, 5 runs (18 atoms, 240 k-points, spin-polarised): from 73 s (bands at 44 k-points) to 4.7 min (bands at 320 k-points) on 16 vCPUs (AMD EPYC), summing to 16 min.", "BoltzTraP2, band interpolation and Boltzmann transport, 3 runs (18 atoms, 8 bands): from 2 s (102 irreducible k-points) to 3 s (44 irreducible k-points) on 4 vCPUs (AMD EPYC), summing to 7 s.", "Together these used 4.2 vCPU-hours."]}}